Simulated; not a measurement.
{"formula": "Sr5InS6", "space_group": "C2/m", "property": "magnetic ground state among collinear orders", "method": {"name": "r²SCAN+rVV10", "program": "dft", "known_error": "On insulators without a U in our tests, it told rightly whether a magnet has a net moment or is an antiferromagnet in 124 of 135, missed measured ordered moments by 0.4 μB on average, and gave an order to 9 of 22 that really have none. Its competing phases and elements may have used any of our builds. Put on one zero, their energies agreed within 0.13 meV per atom in nine of ten, but about one magnetic run in fifty ended in another state."}, "notes": ["The moments are spins alone, and a site's is that within a sphere whose radius is about 0.4 of its atom's shortest bond.", "A label such as S1 counts that element's sites, in the structure's order."], "caution": "Some of these results are doubtful; see the notes after them.", "values": {"magnetic_order": "antiferromagnetic", "kind_of_order_is_decided_in_this_method": true, "net_moment_μB_per_formula_unit": 0.0, "site_moments_μB": {"In": [0.3, -0.3], "S1": [0.06, -0.06], "S2": [0.06, -0.06]}, "list_of_orders": [{"order": "the ground state's order (spins opposed in 1/4 of the In–In pairs at 7.31 Å)", "energy_meV_per_magnetic_atom": -9.6}, {"order": "spins opposed in half of the In–In pairs at 7.31 Å", "energy_meV_per_magnetic_atom": -9.3}, {"order": "spins opposed in 3/4 of the In–In pairs at 7.31 Å", "energy_meV_per_magnetic_atom": -8.7}, {"order": "parallel spins", "energy_meV_per_magnetic_atom": 0}]}, "structure": {"cell": {"a": 7.312, "b": 12.66, "c": 7.31, "beta": 109.43}, "sites": [["Sr", "2a", 0, 0, 0], ["Sr", "4g", 0, 0.3345, 0], ["Sr", "4h", 0, 0.167, 0.5], ["In", "2d", 0, 0.5, 0.5], ["S", "4i", 0.2537, 0, 0.7462], ["S", "8j", 0.2468, 0.336, 0.7476]], "relaxed_in": "r²SCAN+rVV10", "starting_structure": "a calculated one from the Alexandria database"}, "ground_state": {"method": "r²SCAN+rVV10", "program": "dft", "energy_above_hull_meV_per_atom": 82}, "notes_on_the_results": {"notes": ["By their coarse meshes of k-points, the list's energies can be several meV off.", "Spins are opposed in 1/4 of the In–In pairs at 7.31 Å and in all at 8.45 Å. The spins form alternating (001) layers, 6.9 Å apart. With its spins parallel, the net moment is 0.99 μB per formula unit, which counts the spin outside the spheres too.", "This is the lowest state found from seven collinear starts. The list's distances and energies, per In, are from rougher runs with fewer k-points, on the structure relaxed from parallel spins. With the two compared states relaxed and with the full k-points, this state lies 9.9 meV per In below parallel spins. The list leaves out further states, from −1.2 up. In the list, the state at 0 is a metal.", "In r²SCAN+rVV10, a gap as narrow as this crystal's is often half the real one, or less."]}}